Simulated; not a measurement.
{"material": "amorphous Co₇₃Hf₁₃Mo₈B₆", "nominal_atomic_percent": {"B": 6.0, "Co": 73.0, "Hf": 13.0, "Mo": 8.0}, "how_its_cells_were_made": "The learned potential PET-OMat-S 1.0 cooled 4 melts of about 100 atoms (starting temperature 3800 to 4200 K) at 100 to 120 K/ps, with its pressure corrected to DFT's, to 45% of their starting temperature, and then to 300 K in a few ps. VASP, in r²SCAN at one k-point, with collinear spin from a ferromagnetic start, then relaxed each glass's atoms and volume at 0 K. So fast a quench leaves more disorder than a real glass has, and the composition may really crystallise or unmix.", "cell": "Number 3 of 4. One cell's values scatter about the glass's.", "atoms_in_the_cell": {"B": 6, "Co": 72, "Hf": 13, "Mo": 8}, "structure": {"method": "A learned potential's quench, relaxed in r²SCAN by VASP.", "cubic_cell_side_angstrom": 10.648, "positions_angstrom": {"B": [[7.78, 8.32, 7.11], [2.2, 6.95, 3.79], [7.07, 5.25, 0.43], [4.04, 2.52, 9.59], [5.22, 6.71, 2.52], [1.62, 10.63, 2.2]], "Co": [[7.85, 4.01, 9.67], [7.54, 9.25, 5.28], [7.92, 3.69, 1.43], [2.16, 7.08, 9.46], [4.55, 3.98, 8.02], [4.74, 2.64, 3.25], [8.97, 0.62, 4.58], [2.71, 0.42, 3.87], [0.7, 7.58, 4.94], [1.04, 5.06, 0.14], [1.84, 8.67, 2.78], [4.81, 10.14, 5.27], [1.35, 3.18, 6.11], [9.87, 4.12, 8.41], [6.86, 7.31, 10.3], [8.6, 2.07, 8.42], [3.6, 4.9, 9.96], [5.21, 0.97, 10.45], [7.56, 1.85, 10.6], [6.09, 4.53, 2.5], [8.66, 1.05, 2.02], [3.67, 4.11, 1.58], [4.02, 7.95, 3.61], [3.79, 6.32, 7.86], [9.85, 4.49, 2.45], [5.07, 8.25, 1.25], [4.43, 7.3, 9.85], [2.43, 2.82, 3.97], [10.51, 3.25, 4.29], [6.17, 6.42, 4.27], [1.39, 7.44, 7.24], [2.94, 6.71, 5.71], [6.22, 9.64, 7.18], [1.11, 0.67, 0.14], [1.38, 5.14, 4.17], [7.55, 6.61, 6.14], [5.93, 4.1, 4.83], [9.0, 8.14, 0.38], [9.69, 7.99, 6.81], [7.07, 0.33, 8.87], [6.02, 7.47, 8.02], [10.52, 6.55, 8.82], [2.6, 0.56, 6.42], [5.09, 7.87, 5.8], [8.28, 6.35, 8.36], [4.58, 10.36, 2.47], [9.47, 2.49, 6.29], [2.05, 3.0, 10.05], [0.61, 1.13, 5.27], [5.24, 5.83, 0.75], [5.33, 9.4, 9.53], [0.7, 7.61, 0.49], [8.22, 5.29, 4.06], [6.04, 5.36, 9.09], [5.36, 5.62, 6.41], [6.2, 8.64, 3.37], [8.09, 8.87, 8.97], [4.85, 0.73, 7.89], [2.62, 9.01, 5.18], [0.45, 1.57, 2.76], [9.24, 0.26, 10.0], [8.92, 7.51, 4.5], [3.29, 4.38, 5.99], [0.74, 9.69, 6.47], [5.55, 3.49, 0.12], [2.96, 0.64, 9.26], [8.5, 9.21, 2.92], [6.14, 2.49, 8.66], [6.22, 1.83, 1.82], [7.02, 1.24, 6.34], [2.95, 2.47, 7.75], [1.4, 3.89, 2.12]], "Hf": [[3.46, 9.02, 7.74], [2.89, 9.38, 0.39], [10.12, 5.46, 5.97], [3.16, 1.71, 1.34], [2.77, 6.49, 1.49], [7.41, 4.04, 6.96], [4.57, 2.1, 5.65], [0.56, 1.53, 8.2], [1.69, 4.78, 8.16], [7.07, 9.88, 0.86], [0.28, 9.17, 9.07], [10.17, 2.72, 0.3], [7.9, 2.79, 3.96]], "Mo": [[0.04, 9.74, 3.97], [10.43, 9.75, 1.36], [7.59, 6.78, 2.08], [3.92, 5.25, 3.79], [9.28, 5.71, 0.15], [9.02, 10.47, 7.08], [6.62, 0.35, 3.74], [10.43, 6.9, 2.62]]}}, "density": {"method": "The volume that VASP's r²SCAN gave after the learned potential's quench.", "known_error": "Against 31 measured amorphous metals it was 3% high on average, and its root-mean-square error in a change was 9%.", "g_per_cm3": 10.2}}